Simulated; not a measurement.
{"formula": "Nb4VRu", "space_group": "P4/mmm", "property": "orbital make-up of the electronic states", "method": {"name": "r²SCAN, with Löwdin's projections of the states", "program": "our DFT code", "known_error": "In our tests on 61 crystals, our DFT code and VASP agreed within 0.05 eV on a centre and 1 point on a share nine times in ten, but another choice of orbitals often changes a share by 10 to 60% of itself, and typically moves a centre by 0.1 eV, or by 0.3 for an early metal's d and 0.7 for a metal's p."}, "notes": ["Our DFT code projects the states on free atoms' orbitals, made orthogonal by Löwdin's method, and our own script averages over energy, so counts and shares are approximate.", "A shell's centre is the mean energy of the middle 80% of its filled states, over all its element's atoms, and its marks are the means around their 10% and 90% points. Its count includes its share of the bonds, so a formally empty shell has one too.", "Energies are from the Fermi level, and states are counted down to −12 eV, or −17 for Nb 4d and V 3d. A shell may have gaps between its marks, so its centre is a mean and needn't be a level. Weight in a distant band can pull a mark far out, and the centre too.", "Densities of states are of both spins, and are converged to about 5%, except beside narrow peaks and in dips. Those at the Fermi level are averaged over about 0.1 eV, so beside a steep edge they take in its tail.", "The rest of the states lies in shells that aren't named, such as most elements' outer s, or in no orbital, as between the atoms. Most metals' empty p shells aren't projected on, so their neighbours' counts and shares take in part of that weight."], "caution": "The crystal's structure or ground state is in some doubt; see the notes after the results.", "values": {"filled_shells": {"Nb 4d": {"electrons_per_atom": 4.2, "centre_eV": -2.12, "lower_mark_eV": -4.0, "upper_mark_eV": -0.5}, "V 3d": {"electrons_per_atom": 3.9, "centre_eV": -1.22, "lower_mark_eV": -2.9, "upper_mark_eV": -0.2}, "Ru 4d": {"electrons_per_atom": 7.3, "centre_eV": -3.11, "lower_mark_eV": -4.5, "upper_mark_eV": -1.3}}, "states_at_the_fermi_level_per_eV_per_atom": 0.83, "mean_states_per_eV_per_atom_in_ranges_from_the_fermi_level": {"−1.5 to 0 eV": 1.18, "−0.3 to 0 eV": 1.01, "0 to 0.3 eV": 0.71, "0 to 1.5 eV": 0.9}, "shares_at_the_fermi_level_percent": {"Nb 4d": 55, "V 3d": 24, "Ru 4d": 8, "the rest": 13}, "states_at_the_fermi_level_per_eV_per_atom_of_its_element": {"Nb 4d": 0.68, "V 3d": 1.2, "Ru 4d": 0.41}}, "structure": {"cell": {"a": 3.2, "c": 9.658}, "sites": [["Nb", "2g", 0, 0, 0.3365], ["Nb", "2h", 0.5, 0.5, 0.16], ["V", "1a", 0, 0, 0], ["Ru", "1d", 0.5, 0.5, 0.5]], "relaxed_in": "r²SCAN", "starting_structure": "a calculated one from the Alexandria database"}, "ground_state": {"method": "r²SCAN", "program": "our DFT code", "energy_above_hull_meV_per_atom": 68, "magnetic_order": "antiferromagnetic", "kind_of_order_is_decided_in_this_method": false}, "notes_on_the_results": {"notes": ["Within 1.5 eV of the Fermi level the density of states, per eV and atom and averaged over about 0.1 eV, is highest (1.38) at −1.20 eV. Within 1.5 eV of the Fermi level it is lowest (0.60) at +0.30 eV.", "The remaining notes are on the crystal's structure and ground state.", "The magnetic order is undecided, since the lowest states are too close to rank with confidence. Only some starts reach its moments, and DFT often gives such a metal moments that the real one lacks, so this one's may not be real."]}, "run_times": {"this_property": ["Our DFT code, r²SCAN single point with density of states (12 atoms, 256 k-points, 1,575-point k-mesh for the density of states, spin-polarised): 35 s on 16 vCPUs (AMD EPYC)."]}}